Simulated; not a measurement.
{"kind": "the pinning of a ferroelectric domain wall by a point defect", "material": "HfO₂", "phase": "the polar orthorhombic phase (Pca2₁), with its long axis a, its polar and spacer layers of oxygen stacked along b, and its polar axis c. Its non-polar parent is taken as the cubic fluorite", "condition": "a bulk crystal strained across its polar axis, by −2% in both directions, with c relaxed, as in a film", "wall": "180° wall on (010), with the tetragonal pattern kept and the polar layers in register", "domains": "B is A under the operation (−a,b,−c) about a cation's site of the cubic fluorite. The tetragonal pattern is the oxygen columns' alternating shift along a.", "route": "As the wall moves, each oxygen stays within its own tetrahedron of cations.", "defect": "N in place of O, with a charge of −1", "site": "at (0.25, 0.75, 0.25) of the non-polar parent's cell. The oxygen's site has 3 cation neighbours in A and 3 in B", "method": "Plane-wave PAW DFT at 0 K, with no applied field and no zero-point energy, in our DFT code, whose builds are named with the runs below. The main method is r²SCAN+rVV10, on whose forces the structures were relaxed. The periodic cell has 216 sites and two walls, and is 44 Å long. Its vectors are held at the clean cell's, midway through a step. The defect repeats every 7.2 Å along the wall, one to 52 Å², and every energy is for that area. A uniform background balances its charge, with no correction. Its images make a charged sheet, whose field can attract a wall that is more polarisable than a domain. One wall was put at 4 places, 4.9 Å apart. At each, the defect began on its own site, wherever the switching had carried that, and its diffusion wasn't searched. Deep in a domain the defect lies 12.3 Å or more from either wall. Each time DFT relaxed it, the learned potential PET-MAD then relaxed 11 shaken copies, and DFT tried the lowest other forms that it found, and those from the wall's other places, if any. PET-MAD also relaxed up to 12 starts each time with one nearby oxygen moved by about 1 Å. DFT tried up to three low forms from those, and any like forms from the other places, short of a hop, which lowered none of the structures. Switching carries the defect along, and a wall that leaves it behind wasn't calculated. A wall's stated distance leaves out any slide or lean of under a fifth of a step. At its lowest place, the host's moves and any empty site count from a clean cell whose wall lies only about there, which can shift them by 0.1 Å or more. A climbing elastic band joins each place to the next. It began on the clean wall's path, and on another too where PET-MAD found a lower one from other orders of the moving rows. The values in r²SCAN, PBEsol, LDA and HSE06 are single points on the main method's structures, stretched to each one's own lattice, which tend to agree better than separate relaxations would. At this wall the LDA can favour the form halfway through a step, where it usually has no point. So its barriers, which count from a band's ends, can lie far under its highest climbs, as they did by 21 to 69% in three alloys that are rich in Zr. Our DFT code's energies are on a shifted 2×2×1 k-mesh, at a cutoff of 540 eV (510 in HSE06). Its search for lower electronic states was on for each of those points, which were closed shells, without spin.", "numerical_checks": "For 55 cases in AlN, GaN and ZnO, a cell of 1.5 or 2 times the area, with longer columns, changed 54 bindings by 0.012 eV on average (7% of their mean size, and 0.15 eV at most, though some under 0.04 eV rose by half or more), and one by 0.22 eV, or 46% (GaN's N vacancy with a charge of +3, which took another form in the wider cell). But the barrier through the defect, less the clean wall's, fell in 46 of the 47 that have one, on average by about 100% of its mean size, and in nine enough to change its sign. For three defects in PbTiO₃, at 2.25 times the area, those two changes were 27% and 87%. For six at HfO₂'s Pbca wall, at twice the area, they were 7% and 104%, and for a charged vacancy the second changed sign. At another of HfO₂'s (010) walls three bindings fell by 8 to 38%, most for a charged vacancy that had held the wall partway through a step. So barriers, and such bindings, hold only for the cell that is named. Other walls of fluorites, and the niobates, hadn't been compared so. In 16 cases VASP's bindings on the same structures differed by 4% on average. Three times as many shaken copies changed none of 15 defects in AlN, HfO₂ and PbTiO₃ by over 1 meV, but shakes can miss a lower form altogether. Only fluorites can have had such starts, and the method says if they did. ", "series": ["The 180° wall on (010), with the tetragonal pattern kept and the polar layers in register, moving so that each oxygen stays within its own tetrahedron of cations, in HfO₂, a bulk crystal strained across its polar axis, by −2% in both directions, with c relaxed, as in a film, with a defect at (0.25, 0.75, 0.25) of the non-polar parent's cell, in a supercell of 216 sites, changing the defect", "The 180° wall on (010), with the tetragonal pattern kept and the polar layers in register, moving so that each oxygen stays within its own tetrahedron of cations, in HfO₂, with N in place of O, with a charge of −1, at (0.25, 0.75, 0.25) of the non-polar parent's cell, changing the biaxial strain"], "lab_check": "No measured wall energy, barrier or binding energy was found for HfO₂ or ZrO₂, so these values are unchecked. Of the first twelve 180° walls calculated in Hf₀.₅Zr₀.₅O₂, the main method's lowest is the one that is locally Pbca, which is the one that has been imaged (PMC8814215). That is a weak test, since earlier calculations agree. A preprint's line scans find more La at two of HfO₂'s walls than in the domains (arXiv:2603.15041), and our mark, set beforehand, was that La paired with a vacancy binds by over 0.05 eV at more than half of the walls. It does so at four of the six that were calculated, one of them by only 0.07 eV, and the other two give no binding, since the vacancy hops. That too is weak, as it tests only a sign, and our rule for telling a hop was settled after those runs.", "doubts": ["Some of these results are doubtful; see the notes after them."], "frame": "The wall lies in the xy plane, with the domain A above it and B below, and a step moves it upwards, so that B grows. From the non-polar parent, A's cations are shifted against its anions towards +x, and B's towards −x, and at a 90° wall both towards +z as well. A row is a line of atoms along x.", "meanings": "The binding energy is how far the lowest of the wall's places lies below the defect deep in the domain that it prefers. It's about zero or negative for a defect that repels the wall. It's counted from the named site, and another may be far lower even in a domain. The highest climb is the largest rise from any place to a later one as the wall passes, where steps beyond those calculated are taken to have the clean barrier.", "binding_energy_eV": {"r²SCAN+rVV10": 0.355, "r²SCAN": 0.304, "PBEsol": 0.392, "LDA": 0.508, "HSE06": 0.404}, "energy_deep_in_B_less_that_deep_in_A_eV": {"r²SCAN+rVV10": 0.001, "r²SCAN": 0.002, "PBEsol": -0.001, "LDA": -0.004, "HSE06": 0.001}, "clean_wall's_barrier_eV": {"r²SCAN+rVV10": 0.163, "r²SCAN": 0.19, "PBEsol": 0.131, "LDA": 0.064, "HSE06": 0.136}, "highest_climb_to_pass_the_defect_upwards_and_downwards_eV": {"r²SCAN+rVV10": [0.518, 0.517], "r²SCAN": [0.497, 0.495], "PBEsol": [0.523, 0.523], "LDA": [0.572, 0.576], "HSE06": [0.541, 0.54]}, "agreement": "The methods agree on the sign of the defect's binding energy to the wall, and span 40% of the largest value. The methods agree on the sign of the highest climb to pass the defect, in the harder direction, less the clean wall's barrier, and span 40% of the largest value.", "as_the_wall_passes": {"states": ["defect deep in A", "wall 7.4 Å below the defect", "top of band 1", "wall 0.0 Å above the defect", "top of band 2", "wall 7.3 Å above the defect", "defect deep in B"], "energies_eV": {"r²SCAN+rVV10": [0.0, -0.023, 0.117, -0.355, 0.117, -0.023, 0.001], "r²SCAN": [0.0, -0.019, 0.134, -0.304, 0.134, -0.018, 0.002], "PBEsol": [0.0, -0.026, 0.06, -0.392, 0.059, -0.028, -0.001], "LDA": [0.0, -0.04, -0.016, -0.512, -0.017, -0.044, -0.004], "HSE06": [0.0, -0.025, 0.039, -0.404, 0.039, -0.024, 0.001]}}, "in_r²SCAN+rVV10": {"clean_wall_energy_mJ_per_m2": 507, "single_domain": {"lattice_Å": {"a": 5.127, "b": 4.917, "c": 5.111}, "tensile_stress_GPa": {"a": -11.0, "b": -10.3, "c": 0.0}, "change_of_polarisation_as_the_wall_passes_by_Berry_phases_µC_per_cm2": 120.4}, "deep_in_A": {"N in place of O": {"distances_to_the_nearest_counter_ions_Å": [1.97, 2.03, 2.09, 3.25], "Bader_charge": -1.7}, "furthest_move_of_a_host_atom": "O, by 0.10 Å"}, "deep_in_B": {"N in place of O": {"distances_to_the_nearest_counter_ions_Å": [1.98, 2.03, 2.09, 3.26], "Bader_charge": -1.7}, "furthest_move_of_a_host_atom": "O, by 0.11 Å"}, "at_the_lowest_of_the_wall's_places": {"N in place of O": {"distances_to_the_nearest_counter_ions_Å": [2.05, 2.05, 2.19, 2.19], "Bader_charge": -1.77}, "furthest_move_of_a_host_atom": "O, by 0.14 Å"}}, "from_the_last_filled_level_to_the_first_empty_one_on_the_k-mesh_deep_in_A_deep_in_B_and_at_the_lowest_place_eV": {"about": "The charged sheet bends the bands across this cell, which can narrow these by 1 eV or more, and in a squat cell its images can widen them. So they're neither the crystal's gap nor a lone defect's level.", "r²SCAN+rVV10": [3.59, 3.61, 4.28], "HSE06": [4.46, 4.49, 5.25], "with_the_walls_and_no_defect": {"r²SCAN+rVV10": 5.03, "HSE06": 6.16}}, "structure_in_r²SCAN+rVV10": {"about": "The atoms within 3.9 Å of the defect at the lowest of the wall's places, in Å from it.", "atoms": ["N 0.000 0.000 0.000", "Hf 1.255 1.094 1.189", "Hf -1.254 1.094 -1.191", "Hf -1.203 -1.390 1.195", "Hf 1.203 -1.389 -1.197", "O 0.000 -2.562 -0.001", "O 2.613 -0.385 -0.040", "O -2.613 -0.385 0.041", "O 0.000 2.665 0.000", "O 0.157 -0.301 -2.646", "O -0.159 -0.302 2.647", "O -0.003 2.211 2.394", "O 0.004 2.213 -2.395", "O -2.547 2.156 0.013", "O 2.548 2.156 -0.014", "O 2.413 -0.003 2.554", "O -2.414 -0.002 -2.554", "O 2.705 0.026 -2.603", "O -2.707 0.025 2.603", "O -0.008 -2.905 -2.403", "O 0.008 -2.907 2.402"]}, "notes_on_the_results": {"doubts": ["At 2 of its places the flat wall was no minimum, and all or part of it moved with no barrier.", "At its lowest place the wall is partway through a step. Holding it there costs more for a larger area, so the binding depends on the defects' spacing."]}, "run_times": ["r²SCAN+rVV10 relaxation of the unit cell in our DFT code, with starts or steps proposed by the learned potential PET-MAD, and its Berry phases, 2 runs (12 atoms): 73 to 84 s each on 8 vCPUs (AMD EPYC).", "r²SCAN+rVV10 relaxations and elastic bands of a clean wall in our DFT code, with starts or steps proposed by the learned potential PET-MAD and a rough term for long-range fields (108 atoms): 6,459 s on 16 vCPUs (Intel Xeon).", "r²SCAN+rVV10 single points in our DFT code, with a search for lower electronic states, 3 runs (108 to 216 atoms): 541 to 3,240 s each on 16 vCPUs (AMD EPYC, AMD EPYC 9755).", "r²SCAN+rVV10 relaxations and elastic bands of the clean wall in the defect's cell, in our DFT code, with starts or steps proposed by the learned potential PET-MAD (216 atoms): 3,916 s on 32 vCPUs (AMD EPYC).", "r²SCAN+rVV10 relaxations of the defect with the wall at one place, in our DFT code, with starts or steps proposed by the learned potential PET-MAD, 6 runs (216 atoms): 442 to 986 s each on 16 vCPUs (AMD EPYC, Intel Xeon).", "r²SCAN+rVV10 relaxations in our DFT code, where the defect's forms at the wall's places differed, from each other's (216 atoms): 2,920 s on 16 vCPUs (AMD EPYC).", "a search by the learned potential PET-MAD for forms of the defect with one anion moved far, and r²SCAN+rVV10 relaxations in our DFT code of any low ones, 6 runs: 188 to 265 s each on 16 vCPUs (AMD EPYC, Intel Xeon).", "r²SCAN+rVV10 elastic bands of one step of the wall, in our DFT code, with starts or steps proposed by the learned potential PET-MAD, 2 runs (216 atoms): 3,170 to 4,111 s each on 16 vCPUs (AMD EPYC, Intel Xeon).", "r²SCAN relaxation of the unit cell in our DFT code, with starts or steps proposed by the learned potential PET-MAD, and its Berry phases, 2 runs (12 atoms): 61 to 83 s each on 8 vCPUs (AMD EPYC).", "r²SCAN single points in our DFT code, with a search for lower electronic states, 2 runs (216 atoms): 3,706 to 4,729 s each on 16 vCPUs (AMD EPYC 9755, Intel Xeon).", "PBEsol relaxation of the unit cell in our DFT code, with starts or steps proposed by the learned potential PET-MAD, and its Berry phases, 2 runs (12 atoms): 63 to 74 s each on 8 vCPUs (AMD EPYC).", "PBEsol single points in our DFT code, with a search for lower electronic states, 2 runs (216 atoms): 498 to 607 s each on 16 vCPUs (AMD EPYC).", "LDA relaxation of the unit cell in our DFT code, with starts or steps proposed by the learned potential PET-MAD, and its Berry phases, 2 runs (12 atoms): 55 to 128 s each on 8 vCPUs (AMD EPYC).", "LDA single points in our DFT code, with a search for lower electronic states, 2 runs (216 atoms): 327 to 625 s each on 16 vCPUs (Intel Xeon, Intel Xeon 6975P-C).", "HSE06 relaxation of the unit cell in our DFT code, with starts or steps proposed by the learned potential PET-MAD, 2 runs (12 atoms): 63 to 91 s each on 8 vCPUs (AMD EPYC, Intel Xeon).", "HSE06 single points in our DFT code, with a search for lower electronic states (216 atoms): 4,489 s on 32 vCPUs (AMD EPYC).", "HSE06 single points in our DFT code, with a search for lower electronic states (216 atoms): 269 s on one H100."]}